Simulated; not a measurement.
{"formula": "Mg7In12Ga", "space_group": "R-3", "property": "electric field gradients and quadrupole couplings", "method": {"name": "r²SCAN", "program": "dft", "known_error": "In our tests on 74 crystals, 83 quadrupole couplings of various elements lay typically 10% from the measured ones, and within 25% four times in five, though small ones can be far off."}, "notes": ["The gradients are for atoms at rest. Vzz is the tensor's principal value of largest size. A coupling is the size of eQVzz/h, for the isotope's tabulated quadrupole moment Q (Stone, IAEA, INDC(NDS)-0833, 2021). A site's number counts its element's sites in the structure's order.", "Spin–orbit coupling is left out, which can move the gradients at and beside In. In our tests it moved some heavy elements' by next to nothing, and Bi's in Bi₂Se₃ by over half."], "caution": "Some of these results are doubtful; see the notes after them.", "values": {"sites": {"Mg1": {"Vzz_1e21_V_per_m2": 0.67, "asymmetry": 0.0, "isotope": "25Mg", "quadrupole_coupling_size_MHz": 3.24, "highest_NQR_line_MHz": 0.973}, "Mg2": {"Vzz_1e21_V_per_m2": 0.57, "asymmetry": 0.61, "isotope": "25Mg", "quadrupole_coupling_size_MHz": 2.73, "highest_NQR_line_MHz": 0.769}, "In1": {"Vzz_1e21_V_per_m2": -6.45, "asymmetry": 0.75, "isotope": "115In", "quadrupole_coupling_size_MHz": 120, "highest_NQR_line_MHz": 19.1}, "In2": {"Vzz_1e21_V_per_m2": 7.46, "asymmetry": 0.42, "isotope": "115In", "quadrupole_coupling_size_MHz": 139, "highest_NQR_line_MHz": 22.9}, "Ga": {"Vzz_1e21_V_per_m2": 5.94, "asymmetry": 0.0, "Vzz_axis": "along c", "isotope": "69Ga", "quadrupole_coupling_size_MHz": 24.6, "highest_NQR_line_MHz": 12.3}}}, "structure": {"cell": {"a": 13.308, "c": 9.335}, "sites": [["Mg", "3a", 0, 0, 0], ["Mg", "18f", 0.0602, 0.2398, 0.4254], ["In", "18f", 0.0426, 0.2451, 0.0839], ["In", "18f", 0.0411, 0.198, 0.7511], ["Ga", "3b", 0, 0, 0.5]], "relaxed_in": "r²SCAN", "starting_structure": "a calculated one from the Alexandria database"}, "ground_state": {"method": "r²SCAN", "program": "dft", "energy_above_hull_meV_per_atom": 57, "magnetic_order": "none"}, "notes_on_the_results": {"notes": ["By Löwdin's projections, Ga's p orbital along the axis of Vzz holds 0.66 electrons, and the two across it 0.96 each on average. These counts move charge from anions to cations, so they compare only between sites with like neighbours, and to about 0.03 electron. In our tests such counts followed large changes of a gradient, but not always those of about 10%.", "At Mg1, Mg2, In1 and In2, a coarser mesh of k-points may change the gradient by up to a quarter, or by 0.04 × 10²¹ V/m² where it is small."]}, "run_times": {"this_property": ["r²SCAN single point with electric field gradients, 2 runs (20 atoms): 17 s (6×6×6 k-mesh) and 21 s (400 k-points) on 16 vCPUs.", "r²SCAN single point (20 atoms, 6×6×6 k-mesh): 34 s on 16 vCPUs (Intel Xeon).", "Together these used 19 vCPU-minutes."]}}